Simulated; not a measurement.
{"formula": "CaLa2Cu2O7", "space_group": "I4/mmm", "property": "orbital make-up of the electronic states", "method": {"name": "r²SCAN, with Löwdin's projections of the states", "program": "our DFT code", "known_error": "In our tests on 61 crystals, our DFT code and VASP agreed within 0.05 eV on a centre and 1 point on a share nine times in ten, but another choice of orbitals often changes a share by 10 to 60% of itself, and typically moves a centre by 0.1 eV, or by 0.3 for an early metal's d and 0.7 for a metal's p."}, "notes": ["Our DFT code projects the states on free atoms' orbitals, made orthogonal by Löwdin's method, and our own script averages over energy, so counts and shares are approximate.", "A shell's centre is the mean energy of the middle 80% of its filled states, over all its element's atoms, and its marks are the means around their 10% and 90% points. Its count includes its share of the bonds, so a formally empty shell has one too.", "What a shell has below the lowest energy that is counted, as in the 2s bands of N, O and F, is left out, so its count can be short.", "Energies are from the valence-band top, and states are counted down to −12 eV. A shell may have gaps between its marks, so its centre is a mean and needn't be a level. Weight in a distant band can pull a mark far out, and the centre too.", "The shares of the highest filled and the lowest empty state are means over any states that are degenerate with them. Those within 0.3 eV can differ, since a flatter band nearby can outweigh that state.", "The rest of the states lies in shells that aren't named, such as most elements' outer s, or in no orbital, as between the atoms. Most metals' empty p shells aren't projected on, so their neighbours' counts and shares take in part of that weight.", "The empty d shell of Ca is projected on for the shares, and not for the counts.", "The d shells of Ca and La are wide enough to take in part of the neighbours' states, so their weight in the filled states can be too high.", "The f shell of La is empty in the free atom, so its count is mixed in from other states, and its weight in the filled states depends much on the projection.", "The remaining notes are on the crystal's structure and ground state.", "r²SCAN can choose the wrong magnetic order, or give one to a crystal that really has none."], "caution": "The crystal's structure or ground state is in some doubt; see the notes after the results.", "structure": {"cell": {"a": 3.813, "c": 20.207}, "sites": [["Ca", "2a", 0, 0, 0], ["La", "4e", 0, 0, 0.1781], ["Cu", "4e", 0, 0, 0.4063], ["O", "2b", 0, 0, 0.5], ["O", "4e", 0, 0, 0.2977], ["O", "8g", 0, 0.5, 0.0979]], "relaxed_in": "r²SCAN", "starting_structure": "a calculated one from the Alexandria database"}, "values": {"filled_shells": {"La 5d": {"electrons_per_atom": 1.2, "centre_eV": -3.16, "lower_mark_eV": -5.3, "upper_mark_eV": -1.6}, "La 4f": {"electrons_per_atom": 0.2, "centre_eV": -2.32, "lower_mark_eV": -4.6, "upper_mark_eV": -1.2}, "Cu 3d": {"electrons_per_atom": 8.9, "centre_eV": -3.78, "lower_mark_eV": -5.8, "upper_mark_eV": -1.4}, "O 2p": {"electrons_per_atom": 5.0, "centre_eV": -2.76, "lower_mark_eV": -5.5, "upper_mark_eV": -1.0}}, "shares_within_0.3_eV_of_the_valence_band_top_percent": {"O 2p": 68, "Cu 3d": 27, "the rest": 4}, "shares_within_0.3_eV_of_the_conduction_band_bottom_percent": {"Cu 3d": 48, "O 2p": 42, "La 5d": 1, "La 4f": 1, "the rest": 8}, "shares_of_the_highest_filled_state_percent": {"O 2p": 69, "Cu 3d": 27, "the rest": 3}, "shares_of_the_lowest_empty_state_percent": {"Cu 3d": 49, "O 2p": 40, "La 5d": 2, "the rest": 8}}, "ground_state": {"method": "r²SCAN", "program": "our DFT code", "energy_above_hull_meV_per_atom": 70, "magnetic_order": "antiferromagnetic"}, "notes_on_the_results": {"notes": ["The remaining notes are on the crystal's structure and ground state.", "Without a U, the gap in r²SCAN of a compound with moments on an open d shell can be several times too narrow."]}, "run_times": {"this_property": ["Our DFT code, r²SCAN single point with density of states, 2 runs (24 atoms, 6×6×6 k-mesh, 11×11×11 k-mesh for the density of states, spin-polarised): 88 to 92 s each on 16 vCPUs (AMD EPYC).", "Of these, the runs added for the analysis of the shells (methods run: r²SCAN) used 25 vCPU-minutes.", "Of these, the runs added for the analysis of the band edges (methods run: r²SCAN) used 23 vCPU-minutes.", "A calculation may also rest on runs that weren't added for it."]}}